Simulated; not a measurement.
{"formula": "Li2AmF6", "space_group": "P-31m", "property": "band gap", "method": {"name": "HSE06, without phonons or spin–orbit coupling", "program": "our DFT code", "known_error": "We have no test on such magnets, and in our tests on four magnetic dioxides of actinides HSE06 missed the measured gap by 0.3 eV on average."}, "notes": ["The least direct gap is taken within one spin.", "With americium this gap may depend on the code: in our one test, of its diiodide, VASP's was 0.4 eV narrower than our DFT code's.", "HSE06's band edges were sought on its k-mesh, at points where the ground state's bands lie at or near their edges, and where its own levels pointed to a narrower gap. So a place that symmetry doesn't fix is usually taken from those bands, and is only rough.", "Spin–orbit coupling, which is left out, splits a partly filled f shell, and may change this gap markedly.", "Coordinates of k are in the reciprocal axes of the conventional cell.", "The remaining notes are on the crystal's structure and ground state.", "Nearly all the compounds of Am from which the hull is built are copies of like elements' compounds, so a missing competing phase is likelier than usual.", "A partly filled 5f shell has several states in r²SCAN, and a calculation can end in one that is up to 0.1 eV per atom above the lowest, with another gap and another ranking of the magnetic orders. In our tests against measurement, r²SCAN bound trivalent americium too weakly, by about 0.8 eV for each Am atom, and tetravalent by 0.4. So it can make americium divalent where it really isn't.", "r²SCAN puts the filled 5f levels of americium too high and the empty ones too low, so the real gap may be much wider than r²SCAN's, as it was by 1.5 to 2 eV in our tests of three dioxides.", "r²SCAN can choose the wrong magnetic order, or give one to a crystal that really has none."], "caution": "The crystal's structure or ground state is in some doubt; see the notes after the results.", "values": {"band_gap_eV": 3.3, "gap_type": "indirect", "valence_top_at": "Γ", "conduction_bottom_at": "near k = (0.38, −0.19, 0.3)", "least_direct_gap_eV": 3.41, "least_direct_gap_at": "Γ", "band_gap_with_spin_orbit_eV": null}, "structure": {"cell": {"a": 4.955, "c": 5.002}, "sites": [["Li", "2c", "1/3", "2/3", 0], ["Am", "1b", 0, 0, 0.5], ["F", "6k", 0.339, 0, 0.2279]], "relaxed_in": "r²SCAN", "starting_structure": "a guess, made by putting other elements into another crystal's structure, with its cell estimated from like compounds, by learned potentials and a fit to DFT's volumes"}, "ground_state": {"method": "r²SCAN", "program": "our DFT code", "energy_above_hull_meV_per_atom": 0, "band_gap_eV": 1.05, "band_gap_with_spin_orbit_eV": 0.58, "magnetic_order": "ferromagnetic"}, "notes_on_the_results": {"notes": ["Both edges belong to the majority spin.", "HSE06 with spin–orbit coupling isn't set up here for magnets. The change that the coupling makes in r²SCAN would leave a gap of 2.82 eV, but what it does to this partly filled shell there needn't hold in HSE06.", "The remaining notes are on the crystal's structure and ground state.", "The ground state's moments on americium are the spins alone, without the orbital moments that spin–orbit coupling brings. The real moments on americium, and their order, may be quite different, or they may vanish.", "A run with spin–orbit coupling can settle in several states, so it was started both afresh and from the saved density of a run without the coupling. The start from the density gives the values with the coupling, since it ended 286 meV per Am atom below the fresh start, which had a gap of 0.30 eV. These starts can't rule out a still lower state. Each run that read the density was on our DFT code, and its time includes a repeat of the run that saved it."]}, "run_times": {"this_property": ["Our DFT code, HSE06 single point with band energies, 2 runs (9 atoms, 81 k-points, bands at 6 k-points, spin-polarised): 50 to 75 s each on 16 vCPUs.", "Our DFT code, PBEsol+U single point, 2 runs (9 atoms, 3×3×3 k-mesh, spin-polarised): 4 to 6 s each on 4 vCPUs (Intel Xeon).", "Our DFT code, PBEsol+U search for the lowest filling of the orbitals (9 atoms, 3×3×3 k-mesh, spin-polarised, light settings): 12 s on 4 vCPUs (Intel Xeon).", "Together these used 35 vCPU-minutes."]}}